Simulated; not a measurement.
{"formula": "Hf2MnCu", "space_group": "P4/mmm", "property": "magnetic ground state among collinear orders", "method": {"name": "r²SCAN", "program": "dft", "known_error": "On metals of V to Ni other than oxides and halides in our tests, it told rightly whether a magnet has a net moment or is an antiferromagnet in 82 of 96, made strong magnets' net moments 14% too large on average, and gave moments to 13 of 22 that have no magnetic order. Its competing phases and elements may have used any of our builds. Put on one zero, their energies agreed within 0.13 meV per atom in nine of ten, but about one magnetic run in fifty ended in another state."}, "notes": ["The moments are spins alone, and a site's is that within a sphere whose radius is about 0.4 of its atom's shortest bond.", "The values with spin–orbit coupling rest on a further run, with no atom moved and the spins started along c. All the others leave it out.", "Moments that are too large can reverse the polarisation's sign, as they do in iron.", "In our tests r²SCAN made most magnetic metals' net moments too large, a few by over half. A weak moment can be several times too large, and even a large one may not be real."], "caution": "Some of these results are doubtful; see the notes after them.", "structure": {"cell": {"a": 3.19, "c": 6.798}, "sites": [["Hf", "2g", 0, 0, 0.2551], ["Mn", "1c", 0.5, 0.5, 0], ["Cu", "1d", 0.5, 0.5, 0.5]], "relaxed_in": "r²SCAN", "starting_structure": "a calculated one from the Alexandria database"}, "values": {"magnetic_order": "ferromagnetic", "kind_of_order_is_decided_in_this_method": true, "net_moment_μB_per_formula_unit": 1.92, "magnetisation_T": 0.32, "site_moments_μB": {"Hf": -0.36, "Mn": 3.31, "Cu": -0.04}, "spin_polarisation_at_fermi_level_percent": -32, "with_spin_orbit": {"sizes_of_spin_moments_μB": {"Hf": 0.36, "Mn": 3.32}, "net_spin_moment_μB_per_formula_unit": 1.97}, "without_it_on_the_same_k_points": {"sizes_of_spin_moments_μB": {"Hf": 0.36, "Mn": 3.32}, "net_spin_moment_μB_per_formula_unit": 1.94}, "list_of_orders": [{"order": "parallel spins", "energy_meV_per_magnetic_atom": 0}, {"order": "spins opposed in none of the Mn–Mn pairs at 3.19 Å and all at 6.80 Å", "energy_meV_per_magnetic_atom": 28}, {"order": "spins opposed in half of the Mn–Mn pairs at 3.19 Å and none at 6.80 Å", "energy_meV_per_magnetic_atom": 327}, {"order": "spins opposed in all of the Mn–Mn pairs at 3.19 Å and none at 6.80 Å (2.3 μB on Mn)", "energy_meV_per_magnetic_atom": 444}]}, "ground_state": {"method": "r²SCAN", "program": "dft", "energy_above_hull_meV_per_atom": 81}, "notes_on_the_results": {"notes": ["By their coarse meshes of k-points, the list's energies can be several meV off.", "The polarisation is averaged over about 0.1 eV, and is negative since it favours the minority spin.", "The opposed moments on Hf are too small to count in the order's name, and over 0.5 μB they would make it ferrimagnetic.", "This is the lowest state found from 16 collinear starts. The list's distances and energies, per Mn, are from rougher runs with fewer k-points, on one structure close to the final one. With the two compared states relaxed and with the full k-points, the best other state, which has no moments, lies 15.0 meV per Mn higher. The list leaves out further states, from +453 up."]}}